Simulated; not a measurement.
{"formula": "YMoO3", "space_group": "Pnma", "property": "a calculation that gave no result", "of": {"calculation": "magnetocrystalline anisotropy", "settings": {"functional": "r2SCAN", "self-consistent": false}}, "method": {"name": "magnetocrystalline anisotropy, for the crystal as relaxed in r²SCAN+U (U = 2.7 eV on Mo)", "program": "dft"}, "notes": ["The remaining notes are on the crystal's structure and ground state.", "The gap in r²SCAN+U may be too narrow, but a U on Mo or W can also open a gap in a crystal that is really a metal.", "r²SCAN+U can choose the wrong magnetic order, or give one to a crystal that really has none."], "caution": "The crystal's structure or ground state is in some doubt; see the notes after the results.", "structure": {"cell": {"a": 5.802, "b": 7.851, "c": 5.432}, "sites": [["Y", "4c", 0.0679, 0.25, 0.4791], ["Mo", "4a", 0, 0, 0], ["O", "4c", 0.4348, 0.25, 0.6371], ["O", "8d", 0.1915, 0.5669, 0.6839]], "relaxed_in": "r²SCAN+U (U = 2.7 eV on Mo)", "starting_structure": "a calculated one from the Alexandria database"}, "ground_state": {"method": "r²SCAN+U", "program": "dft", "energy_above_hull_meV_per_atom": 0, "magnetic_order": "antiferromagnetic"}, "notes_on_the_results": {"notes": ["The anisotropy is not settled, since the spins' response to spin–orbit coupling could not be solved in second variation. Self-consistent runs, which don't need that response, weren't made.", "The remaining notes are on the crystal's structure and ground state.", "Learned potentials relaxed some other structures of this formula and put them higher, and DFT didn't calculate them, so one may still be lower."]}, "run_times": {"this_calculation": ["r²SCAN single point with force-theorem magnetic anisotropy, stopped by an error (20 atoms, 54 k-points, spin-polarised): 29 s on 16 vCPUs (AMD EPYC).", "r²SCAN single point (20 atoms, 54 k-points, spin-polarised): 33 s on 4 vCPUs (AMD EPYC).", "pymatgen, Ewald sums of magnetic dipoles: 1 s on 4 vCPUs (AMD EPYC).", "Together these used 10 vCPU-minutes."]}}